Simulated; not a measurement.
{"formula": "W10O29", "space_group": "P2/m", "property": "relaxed structure and ground state", "method": {"name": "revPBE", "program": "dft", "in_general": "The crystal is relaxed with density functional theory in a plane-wave PAW code, using revPBE, a GGA functional, with spin. DFT starts from a learned potential's guess (PET-MAD or PET-OMat) where that lies near the starting structure, and from the starting structure too where the guess goes far. A few collinear magnetic orders are tried wherever a moment survives, and the relaxation keeps the starting symmetry unless such an order lowers it. All this is at 0 K, for perfectly ordered crystals, without zero-point energy, spin–orbit coupling, a Hubbard U or long-range dispersion forces."}, "structure": {"cell": {"a": 12.314, "b": 3.813, "c": 24.021, "beta": 94.71}, "sites": [["W", "2m", 0.0122, 0, 0.8255], ["W", "2m", 0.1149, 0, 0.3285], ["W", "2m", 0.1434, 0, 0.9749], ["W", "2m", 0.176, 0, 0.6199], ["W", "2m", 0.2373, 0, 0.4853], ["W", "2m", 0.2774, 0, 0.1227], ["W", "2m", 0.3036, 0, 0.7745], ["W", "2m", 0.4035, 0, 0.2748], ["W", "2m", 0.4321, 0, 0.9262], ["W", "2m", 0.4755, 0, 0.5687], ["O", "1a", 0, 0, 0], ["O", "1d", 0.5, 0, 0], ["O", "2m", 0.0381, 0, 0.6377], ["O", "2m", 0.0496, 0, 0.2593], ["O", "2m", 0.08, 0, 0.8961], ["O", "2m", 0.1297, 0, 0.5323], ["O", "2m", 0.1259, 0, 0.1535], ["O", "2m", 0.1643, 0, 0.7926], ["O", "2m", 0.1725, 0, 0.4165], ["O", "2m", 0.2099, 0, 0.0508], ["O", "2m", 0.2489, 0, 0.6877], ["O", "2m", 0.2541, 0, 0.311], ["O", "2m", 0.291, 0, 0.9489], ["O", "2m", 0.3251, 0, 0.5756], ["O", "2m", 0.3367, 0, 0.2057], ["O", "2m", 0.3691, 0, 0.8449], ["O", "2m", 0.4018, 0, 0.4795], ["O", "2m", 0.4175, 0, 0.102], ["O", "2m", 0.4577, 0, 0.7429], ["O", "2m", 0.4642, 0, 0.3619], ["O", "2n", 0.0199, 0.5, 0.8177], ["O", "2n", 0.108, 0.5, 0.3387], ["O", "2n", 0.1446, 0.5, 0.9737], ["O", "2n", 0.1841, 0.5, 0.6113], ["O", "2n", 0.2539, 0.5, 0.488], ["O", "2n", 0.2707, 0.5, 0.1281], ["O", "2n", 0.3116, 0.5, 0.766], ["O", "2n", 0.3962, 0.5, 0.2844], ["O", "2n", 0.4364, 0.5, 0.9228], ["O", "2n", 0.4765, 0.5, 0.5631]], "relaxed_in": "revPBE", "starting_structure": "a measured one from the Crystallography Open Database", "before_relaxation": {"space_group": "P2/m", "cell": {"a": 12.1, "b": 3.78, "c": 23.4, "beta": 95}, "sites": [["W", "2m", 0.019, 0, 0.822], ["W", "2m", 0.11, 0, 0.331], ["W", "2m", 0.147, 0, 0.974], ["W", "2m", 0.178, 0, 0.618], ["W", "2m", 0.24, 0, 0.483], ["W", "2m", 0.273, 0, 0.128], ["W", "2m", 0.308, 0, 0.771], ["W", "2m", 0.403, 0, 0.28], ["W", "2m", 0.437, 0, 0.923], ["W", "2m", 0.47, 0, 0.568], ["O", "1a", 0, 0, 0], ["O", "1d", 0.5, 0, 0], ["O", "2m", 0.034, 0, 0.643], ["O", "2m", 0.046, 0, 0.255], ["O", "2m", 0.083, 0, 0.898], ["O", "2m", 0.105, 0, 0.525], ["O", "2m", 0.127, 0, 0.153], ["O", "2m", 0.163, 0, 0.796], ["O", "2m", 0.175, 0, 0.407], ["O", "2m", 0.21, 0, 0.051], ["O", "2m", 0.243, 0, 0.694], ["O", "2m", 0.257, 0, 0.306], ["O", "2m", 0.292, 0, 0.948], ["O", "2m", 0.313, 0, 0.578], ["O", "2m", 0.338, 0, 0.204], ["O", "2m", 0.372, 0, 0.847], ["O", "2m", 0.4, 0, 0.474], ["O", "2m", 0.418, 0, 0.103], ["O", "2m", 0.452, 0, 0.745], ["O", "2m", 0.467, 0, 0.356], ["O", "2n", 0.019, 0.5, 0.822], ["O", "2n", 0.11, 0.5, 0.331], ["O", "2n", 0.147, 0.5, 0.974], ["O", "2n", 0.178, 0.5, 0.618], ["O", "2n", 0.24, 0.5, 0.483], ["O", "2n", 0.273, 0.5, 0.128], ["O", "2n", 0.308, 0.5, 0.771], ["O", "2n", 0.403, 0.5, 0.28], ["O", "2n", 0.437, 0.5, 0.923], ["O", "2n", 0.47, 0.5, 0.568]]}}, "values": {"volume_Å3_per_atom": 14.41, "density_g_per_cm3": 6.8, "formation_energy_eV_per_atom": -2.03, "band_gap_eV": 0.0, "magnetic_order": "none"}, "measured": ["Measured at an unlisted temperature: a = 12.100 Å, b = 3.780 Å, c = 23.400 Å and β = 95.00° (Arkiv foer Kemi 1, 513, 1949; COD 1538317). The relaxed volume is 5.4% larger. In the measured cell, the relaxed fractional coordinates put the farthest atom 0.33 Å from its measured place. One W atom's nearest neighbours in the measured crystal include O at 1.88 Å, and in the relaxed one those two lie 2.17 Å apart, while another O has come from 1.92 to 1.80 Å."], "notes_on_the_results": {"notes": ["Relaxed W₁₀O₂₉: space group P2/m, 78 atoms in the primitive cell, 14.41 Å³ per atom, 6.80 g/cm³", "Neighbours: W1, W2, W3, W4, W6, W7, W8 and W9 have 6 O at 1.79 to 2.20 Å [WO₆ octahedron, uneven bonds, angles 72 to 101°]. W5 and W10 have 6 O (5 at 1.77 to 2.04 and 1 at 2.26 to 2.34 Å) [WO₆ octahedron, uneven bonds, angles 71 to 108°]. O1, O2, O5, O10, O13, O18, O21, O22, O23, O24, O25, O26, O27, O28, O29 and O30 have 2 W at 1.83 to 2.02 Å (164 to 180° apart). O3, O4, O7, O8, O9, O11, O12, O15, O16, O19 and O20 have 2 W (1 at 1.77 to 1.81 and 1 at 2.04 to 2.17 Å) (168 to 176° apart). O6 has 2 W at 1.81 and 2.13 Å (118° apart). O14 has 3 W (1 at 1.87, 1 at 2.20 and 1 at 2.34 Å). O17 has 3 W (1 at 1.98, 1 at 2.04 and 1 at 2.26 Å). The shortest W–W distance is 3.38 Å.", "DFT ends in this structure both from the starting structure and from a learned potential's guess.", "Formation energy: −2.030 eV per atom, from bcc W (space group Im-3m) and O₂ molecules.", "Magnetism: no moments. No lower state came from starting with parallel or opposed spins.", "Band gap (revPBE): none, so it is a metal. Its Fermi level lies about 0.6 eV above a gap of about 1.0 eV, with 4 electrons between them for every 78 atoms. The density of states at the Fermi level, averaged over about 0.1 eV, is 0.12 per eV per atom."]}, "run_times": {"this_calculation": ["The learned potential PET-MAD, first guess at the structure, which DFT may not use (78 atoms): 38 s on 4 vCPUs (AMD EPYC).", "revPBE single point, 28 runs: from 14 s (78 atoms, 16 k-points, light settings) to 2.2 min (156 atoms, 8 k-points, spin-polarised, light settings) on 16 vCPUs, summing to 23 min.", "revPBE relaxation, 2 runs (78 atoms, 9 steps): 47 s (21 k-points) and 79 s (42 k-points) on 16 vCPUs (AMD EPYC).", "revPBE single point with band energies (78 atoms, 40 k-points, bands at 98 k-points): 2.7 min on 16 vCPUs (Intel Xeon).", "Together these used 7.5 vCPU-hours."]}}